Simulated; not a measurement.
{"formula": "ZnGeP2", "space_group": "I-42d", "property": "how the gap and the moments change with volume and pressure", "method": {"name": "a calculation under pressure, starting from the crystal as relaxed in PBE", "program": "our DFT code", "run_in": "PBE", "as_run": ["Our DFT code calculated the response to pressure, in PBE."], "in_general": "The crystal is held at 2% less and more volume, or 1% if its gap is narrow, with its shape and atoms relaxed, in the ground state's own method and magnetic order. The gap is that method's own, and not a hybrid's. No slope counts where the two sides differ widely, as when another band edge or spin state takes over. Our DFT code or VASP gives each cell's forces, stress, moments and levels. Our DFT code relaxes the atoms, and our own scripts do so for VASP, whose stress they correct for its cutoff. They also choose the cells and take differences."}, "notes": ["Our DFT code calculated the response to pressure, in PBE.", "These calculations were built for searches that have targets. A number that is said to meet or count for no target, or not to be judged, is one that we don't rely on."], "values": {"gap's_slope_with_the_logarithm_of_the_volume_in_eV": null, "gap's_slope_with_pressure_in_meV_per_GPa": null, "least_direct_gap's_slope_with_the_logarithm_of_the_volume_in_eV": -6.83, "growth_of_the_moments_for_1%_more_volume_in_%": null, "bulk_modulus_under_hydrostatic_pressure_in_GPa": 74}, "structure": {"cell": {"a": 5.5, "c": 10.842}, "sites": [["Zn", "4a", 0, 0, 0], ["Ge", "4b", 0, 0, 0.5], ["P", "8d", 0.2534, 0.25, 0.125]], "relaxed_in": "PBE", "starting_structure": "a measured one from the Crystallography Open Database"}, "notes_on_the_results": {"notes": ["Under pressure: with 2% less and more volume (steps of 0.02 in ln V), and the shape and atoms relaxed, the pressure changes by +1.56 and −1.42 GPa, which is a bulk modulus of 74.5 GPa. Each 1% of volume changes a by 0.34% and c by 0.32%.", "The PBE gap changes by +49 meV when squeezed and by −102 meV when stretched. Those make no single slope, as the bottom of the conduction bands moves to another k-point when stretched. The squeezed side alone gives a dE/d ln V of −2.46 eV and the stretched side −5.11, and neither counts for a target.", "The least direct gap changes by +138 meV when squeezed and by −135 meV when stretched, so its dE/d ln V is −6.83 eV and its dE/dP is 91.8 meV per GPa."]}, "run_times": {"this_calculation": ["Our DFT code, PBE relaxation in a fixed cell, 5 runs (8 atoms, 245 k-points): from 8 s (1 step) to 18 s (3 steps) on 4 vCPUs (Intel Xeon), summing to 57 s.", "Our DFT code, PBE single point with band energies, 3 runs (8 atoms, 75 k-points): from 10 s (bands at 41 k-points) to 12 s (bands at 40 k-points) on 4 vCPUs (Intel Xeon), summing to 34 s.", "Together these used 6.1 vCPU-minutes."]}}